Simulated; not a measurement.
{"formula": "Ba2Zn4Ga3Ge", "space_group": "P-4m2", "property": "Bader charges", "method": {"name": "r²SCAN, with Bader's analysis of the density", "program": "our DFT code", "known_error": "In our tests on over 100 crystals, our DFT code's and VASP's mean charges of an element differed by 0.01 e in the median, and by about 0.3 e at most, in perchlorates, where our DFT code's match a calculation with all the electrons."}, "notes": ["Sites are numbered by element in the order of the structure's list, and are given only where an element's atoms differ by 0.05 e or more.", "A Bader charge is not an oxidation state: in a salt it's usually smaller, and in an alloy it also counts how the atoms share the space.", "Our own script averages the atoms' charges, and gives any maximum of the density on a bond between two like atoms of a non-metal or metalloid to those atoms.", "Electrons between the atoms, as in an electride, count as an atom's unless the density has a maximum there."], "values": {"mean_charges_e": {"Ba": 1.21, "Zn": -0.17, "Ga": -0.39, "Ge": -0.59}, "charges_of_unlike_sites_e": {"Ga1": -0.23, "Ga2": -0.47}, "mean_basin_volumes_Å3": {"Ba": 26.0, "Zn": 19.0, "Ga": 22.3, "Ge": 24.2}}, "structure": {"cell": {"a": 4.484, "c": 10.89}, "sites": [["Ba", "2g", 0, 0.5, 0.2505], ["Zn", "1a", 0, 0, 0], ["Zn", "1b", 0.5, 0.5, 0], ["Zn", "2g", 0, 0.5, 0.6305], ["Ga", "1c", 0.5, 0.5, 0.5], ["Ga", "2g", 0, 0.5, 0.8739], ["Ge", "1d", 0, 0, 0.5]], "relaxed_in": "r²SCAN", "starting_structure": "a calculated one from the Alexandria database"}, "ground_state": {"method": "r²SCAN", "program": "our DFT code", "energy_above_hull_meV_per_atom": 67, "magnetic_order": "none"}, "run_times": {"this_property": ["Our DFT code, r²SCAN single point with Bader charges (10 atoms, 384 k-points): 29 s on 4 vCPUs (AMD EPYC)."]}}